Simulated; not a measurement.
{"material": "amorphous Si₇₀Ge₂₀Sr₁₀ oxide", "family": "silicate glasses and oxynitrides", "design": {"base": "Si", "second": "Sr", "second_percent": 10, "third": "Ge", "third_percent": 20, "fourth": null, "fourth_percent": 0, "nitrogen": 0}, "nominal_atomic_percent": {"Ge": 6.9, "O": 65.52, "Si": 24.14, "Sr": 3.45}, "method": "One cell of this glass, which learned potentials quenched from the melt and DFT then relaxed. One cell's values scatter about the glass's. Springs kept the hot anions from pairing. So fast a quench leaves more disorder than a real glass has, and the composition may really crystallise or unmix. VASP then calculated the cells in r²SCAN+rVV10 at one k-point, without spin. A learned potential proposes how the ions follow a strain or a field, and directions in which it slides are pinned. That can leave one cell's modulus a fifth too high. The moduli are Voigt's averages, an upper bound. Neighbours are counted within 1.32 times the cation's usual distance to its three nearest anions, and their means are over the cations. The mean bond length averages each kind of bond's median. The formation energy is from the elements' crystals and molecules, with no correction. The electrons' responses are plain r²SCAN's. The spectrum is of independent electrons on a finer mesh, with the empty bands raised by HSE06's shift. Tauc's line is fitted where α is 30,000 to 200,000 per cm, and no gap is given where it ends well below the cells' lowest transitions. The index is at 633 nm, from ε∞ in a finite field, with that spectrum's dispersion.", "check_against_measurements": {"summary": "Against measurements on dense films and bulk glasses of oxides and oxynitrides, this method's mean error, and its root-mean-square error in a change, were: density 1% low and 5% (45 cases); Young's modulus 18% low and 21% (29 cases); index 1% high and 3% (34 cases); dielectric constant κ 3% low and 37% (76 cases); Tauc gap 13% low and 23% (31 cases, and 1 with no value). Over amorphous materials of all sorts, they were 1% high and 2% for 50 bond lengths, and 1% high and 13% for 53 coordination numbers. No formation energy or thermal conductivity was compared.", "properties": {"density": {"bar": "met", "least_change_taken_as_resolved": "12%"}, "Young's modulus": {"bar": "missed, with an error in a change of 21% (23% among films), against a bar of 11% and 64% for predicting no change", "least_change_taken_as_resolved": "26%"}, "refractive index": {"bar": "missed, with an error in a change of 4.1% among films, against a bar of 3.5% and 19% for predicting no change", "least_change_taken_as_resolved": "7%"}, "dielectric constant κ": {"bar": "missed, with an error in a change of 37% (45% among films), against a bar of 15% and 90% for predicting no change", "least_change_taken_as_resolved": "57%"}, "Tauc gap": {"bar": "missed, with an error in a change of 23%, against a bar of 9% and 39% for predicting no change", "least_change_taken_as_resolved": "26%"}, "mean bond length": {"bar": "missed, with an error in a change of 2.7% among films, against a bar of 2% and 22% for predicting no change", "least_change_taken_as_resolved": "4%"}, "mean coordination number": {"bar": "missed, with an error in a change of 13% (15% among films), against a bar of 10% and 69% for predicting no change", "least_change_taken_as_resolved": "17%"}}}, "atoms_in_the_cell": {"Ge": 7, "O": 65, "Si": 24, "Sr": 3}, "density_g_per_cm3": 2.86, "youngs_modulus_gpa": 63.849, "mean_coordination": 4.294, "mean_bond_length_angstrom": 1.794, "formation_energy_ev_per_atom": -2.714, "static_dielectric_constant": 5.675, "refractive_index": 1.543, "tauc_gap_ev": 5.791, "bulk_modulus_gpa": 36.097, "shear_modulus_gpa": 26.489, "electronic_dielectric_constant": 2.349, "hse06_gap_between_levels_at_gamma_ev": 4.588, "failures": [], "structure_from_the_learned_potential": {"cubic_cell_side_angstrom": 11.336, "positions_angstrom": {"Ge": [[2.377, 8.976, 6.221], [9.146, 6.491, 8.257], [6.516, 0.106, 9.003], [2.969, 4.241, 8.053], [4.24, 4.884, 3.592], [5.664, 9.218, 6.895], [2.204, 0.839, 0.357]], "O": [[2.244, 9.572, 3.118], [4.132, 8.784, 6.23], [9.936, 2.272, 8.66], [4.567, 9.831, 1.086], [0.004, 8.076, 0.972], [6.702, 9.145, 5.477], [1.973, 1.802, 10.261], [1.023, 7.547, 9.783], [2.106, 10.566, 5.586], [9.662, 4.832, 8.425], [2.675, 4.426, 6.396], [0.201, 10.952, 3.848], [1.641, 4.207, 9.221], [3.637, 1.29, 1.3], [5.547, 5.692, 2.636], [6.302, 7.719, 10.937], [0.005, 3.299, 11.172], [4.29, 5.238, 8.712], [3.642, 2.588, 8.133], [8.572, 6.883, 9.879], [1.683, 6.386, 7.356], [10.566, 7.435, 7.895], [10.908, 3.52, 6.418], [9.725, 1.553, 4.244], [8.026, 6.626, 6.843], [0.995, 5.268, 4.785], [5.351, 1.625, 3.112], [5.482, 3.905, 4.531], [0.783, 1.213, 1.343], [6.651, 1.742, 5.385], [9.734, 2.428, 1.758], [1.426, 5.922, 0.359], [7.806, 1.021, 9.859], [10.103, 0.988, 11.027], [5.077, 0.831, 9.795], [6.646, 8.064, 2.806], [1.837, 7.63, 5.219], [8.13, 0.65, 7.221], [4.16, 5.63, 11.319], [8.83, 9.54, 6.866], [2.524, 3.724, 0.466], [3.643, 6.023, 4.824], [6.574, 5.29, 10.225], [7.78, 5.918, 4.013], [2.691, 0.87, 3.689], [9.97, 5.747, 5.552], [9.066, 7.986, 4.774], [5.057, 3.298, 10.267], [2.631, 8.124, 0.496], [3.366, 3.353, 3.14], [2.346, 10.585, 11.078], [9.872, 11.005, 8.823], [8.338, 3.236, 6.791], [8.935, 10.471, 4.399], [4.208, 9.061, 9.93], [3.054, 5.734, 2.372], [7.728, 6.187, 1.18], [1.441, 8.954, 7.68], [6.689, 10.061, 10.082], [7.699, 2.903, 3.274], [10.258, 3.966, 3.783], [6.06, 8.213, 8.274], [5.766, 10.864, 7.516], [10.544, 0.11, 6.243], [6.226, 2.169, 8.016]], "Si": [[7.381, 6.502, 10.95], [8.306, 9.294, 5.33], [10.944, 4.546, 5.135], [3.695, 1.825, 2.865], [1.143, 7.5, 0.063], [3.458, 9.427, 0.016], [9.321, 2.761, 3.272], [7.309, 2.005, 6.808], [9.759, 3.477, 7.583], [5.006, 4.929, 10.144], [6.958, 6.53, 2.661], [0.836, 7.518, 8.197], [6.293, 2.624, 4.07], [2.208, 5.937, 5.734], [9.427, 1.037, 9.59], [10.231, 0.108, 4.645], [2.817, 5.279, 0.856], [1.877, 10.831, 3.993], [4.909, 2.272, 9.036], [5.78, 8.715, 9.804], [8.59, 6.495, 5.287], [9.427, 10.965, 7.29], [10.852, 2.011, 0.688], [1.521, 3.348, 10.576]], "Sr": [[5.98, 0.287, 0.868], [0.216, 8.087, 3.253], [4.22, 8.077, 2.889]]}}, "structure_relaxed_by_dft": {"cubic_cell_side_angstrom": 11.3, "positions_angstrom": {"Ge": [[2.35, 8.989, 6.188], [9.12, 6.448, 8.242], [6.492, 0.103, 8.998], [2.978, 4.233, 8.005], [4.217, 4.893, 3.577], [5.642, 9.169, 6.894], [2.22, 0.857, 0.337]], "O": [[2.217, 9.551, 3.072], [4.095, 8.747, 6.247], [9.947, 2.232, 8.635], [4.556, 9.791, 1.102], [11.266, 8.079, 0.943], [6.646, 9.081, 5.448], [1.982, 1.819, 10.205], [1.03, 7.558, 9.735], [2.11, 10.573, 5.53], [9.667, 4.799, 8.425], [2.66, 4.435, 6.352], [0.18, 10.94, 3.792], [1.649, 4.226, 9.178], [3.663, 1.306, 1.269], [5.536, 5.646, 2.592], [6.287, 7.668, 10.928], [11.297, 3.299, 11.126], [4.306, 5.232, 8.654], [3.638, 2.575, 8.068], [8.563, 6.847, 9.867], [1.708, 6.417, 7.323], [10.524, 7.407, 7.849], [10.916, 3.482, 6.407], [9.623, 1.527, 4.243], [7.974, 6.569, 6.846], [0.983, 5.293, 4.766], [5.334, 1.645, 3.108], [5.444, 3.921, 4.542], [0.812, 1.237, 1.349], [6.622, 1.752, 5.378], [9.694, 2.403, 1.756], [1.388, 5.917, 0.344], [7.805, 1.002, 9.837], [10.109, 0.96, 11.0], [5.046, 0.817, 9.789], [6.641, 8.024, 2.838], [1.816, 7.641, 5.177], [8.125, 0.642, 7.183], [4.129, 5.642, 11.259], [8.761, 9.481, 6.837], [2.509, 3.734, 0.466], [3.645, 6.049, 4.809], [6.563, 5.249, 10.222], [7.741, 5.857, 4.018], [2.672, 0.89, 3.636], [9.913, 5.671, 5.574], [9.033, 7.915, 4.776], [5.001, 3.29, 10.235], [2.605, 8.101, 0.506], [3.344, 3.371, 3.113], [2.343, 10.559, 11.037], [9.847, 10.926, 8.796], [8.331, 3.226, 6.786], [8.882, 10.397, 4.348], [4.196, 9.013, 9.911], [3.033, 5.759, 2.362], [7.742, 6.156, 1.202], [1.374, 8.981, 7.624], [6.67, 10.016, 10.075], [7.665, 2.94, 3.275], [10.258, 3.927, 3.774], [6.058, 8.159, 8.267], [5.765, 10.82, 7.496], [10.512, 0.044, 6.201], [6.222, 2.134, 8.021]], "Si": [[7.379, 6.462, 10.94], [8.252, 9.228, 5.296], [10.929, 4.515, 5.131], [3.688, 1.847, 2.832], [1.116, 7.498, 0.05], [3.446, 9.394, 0.027], [9.28, 2.753, 3.267], [7.297, 1.994, 6.799], [9.762, 3.446, 7.573], [4.988, 4.92, 10.105], [6.943, 6.487, 2.662], [0.824, 7.529, 8.156], [6.263, 2.646, 4.074], [2.204, 5.961, 5.707], [9.426, 1.001, 9.566], [10.17, 0.087, 4.612], [2.792, 5.297, 0.845], [1.852, 10.82, 3.937], [4.876, 2.25, 9.012], [5.77, 8.667, 9.796], [8.543, 6.431, 5.295], [9.393, 10.892, 7.264], [10.828, 2.009, 0.691], [1.515, 3.361, 10.53]], "Sr": [[6.017, 0.25, 0.919], [0.192, 8.063, 3.217], [4.203, 8.064, 2.909]]}}, "run_times": ["melt and quench on the learned potential PET-MAD-S 1.6, 6 runs (99 to 102 atoms): 6,241 to 8,383 s each on 4 vCPUs (AMD EPYC).", "r²SCAN+rVV10 relaxation in VASP, 6 runs (99 to 102 atoms): 537 to 3,781 s each on 16 vCPUs (AMD EPYC, Intel Xeon).", "r²SCAN response to a field in VASP, 4 runs (99 to 101 atoms): 1,097 to 1,694 s each on 16 vCPUs (AMD EPYC, Intel Xeon).", "r²SCAN+rVV10 force constants in VASP, 4 runs (99 to 101 atoms): 885 to 1,336 s each on 16 vCPUs (AMD EPYC).", "r²SCAN+rVV10 elastic constants in VASP, 6 runs (99 to 102 atoms): 1,447 to 4,036 s each on 16 vCPUs (AMD EPYC, Intel Xeon).", "HSE06 levels in VASP, 4 runs (99 to 101 atoms): 164 to 196 s each on 16 vCPUs (AMD EPYC, Intel Xeon).", "r²SCAN optical spectrum in VASP, 4 runs (99 to 101 atoms): 455 to 1,317 s each on 16 vCPUs (AMD EPYC, Intel Xeon).", "r²SCAN response to a field in VASP (again, by damped steps, as the Born charges had missed their sum rule) (101 atoms): 2,378 s on 16 vCPUs (Intel Xeon)."]}